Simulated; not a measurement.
{"formula": "La2Be2O5", "space_group": "C2/c", "property": "Seebeck coefficient against doping and temperature", "of": {"carriers": "electrons"}, "method": {"name": "Boltzmann equation at a constant relaxation time, on r²SCAN's bands with spin–orbit coupling", "program": "The DFT code and BoltzTraP2 26.3.1", "known_error": "In our only tests with gaps over 1 eV in r²SCAN, on three oxides and TiCoSb, whose gaps reach 2.2 eV, it fell short of all 14 measured coefficients, typically by a third."}, "notes": ["BoltzTraP2 interpolated the bands from 194 k-points that symmetry leaves distinct, and misses further points near the edges by about 1 meV.", "Each mass is that of one parabolic band with as many electrons and the same conductivity or Seebeck coefficient.", "The values without an axis are for grains of all orientations side by side. In so low a symmetry the axes are the conductivity's principal ones, which are found anew at each doping and temperature.", "While one sign of carrier conducts, the coefficient depends on how the relaxation time changes with energy, and not on its length. The second set of values has scattering in proportion to the density of states, which in doped crystals missed measurements by more, nearly always falling short, and sometimes had the wrong sign.", "The highest power factor is sought among the dopings of 10¹⁷ to 10²¹ per cm³ that give the coefficient the carriers' own sign, and leave the Fermi level within 0.5 eV of the gap.", "Doping only moves the Fermi level in the static crystal's bands, which is crude at 10²¹ per cm³. Phonon drag and polarons are left out, and whether the crystal can be so doped or so heated isn't calculated.", "The remaining notes are on the crystal's structure and ground state.", "The gap in r²SCAN is typically 20 to 30% too narrow, by our tests."], "structure": {"cell": {"a": 7.533, "b": 7.35, "c": 7.432, "beta": 91.55}, "sites": [["La", "8f", 0.2369, 0.4646, 0.6957], ["Be", "8f", 0.0306, 0.2175, 0.9696], ["O", "4a", 0, 0, 0], ["O", "4c", 0.25, 0.25, 0], ["O", "4e", 0, 0.7492, 0.25], ["O", "8f", 0.0982, 0.3434, 0.4167]], "relaxed_in": "r²SCAN", "starting_structure": "a calculated one from the Materials Project"}, "values": {"net_doping_per_cm3": [1e+18, 1e+19, 1e+20, 1e+21], "seebeck_coefficient_microvolt_per_K": {"300 K": [-669, -471, -276, -102], "600 K": [-741, -543, -345, -151], "900 K": [-776, -577, -379, -181]}, "seebeck_coefficient_with_scattering_by_density_of_states_microvolt_per_K": {"300 K": [-610, -412, -221, -65], "600 K": [-696, -497, -300, -113], "900 K": [-739, -540, -342, -147]}, "seebeck_coefficient_by_axis_microvolt_per_K": {"best conducting": {"300 K": [-667, -469, -274, -96], "600 K": [-732, -534, -336, -140], "900 K": [-765, -567, -368, -170]}, "second": {"300 K": [-684, -486, -291, -116], "600 K": [-758, -559, -361, -165], "900 K": [-786, -588, -389, -188]}, "third": {"300 K": [-645, -447, -252, -87], "600 K": [-734, -536, -339, -155], "900 K": [-786, -587, -390, -198]}}, "conductivity_over_relaxation_time_1e18_per_ohm_m_s": {"300 K": [0.012, 0.12, 1.2, 11], "600 K": [0.0096, 0.096, 0.95, 8.3], "900 K": [0.007, 0.07, 0.69, 6.2]}, "conductivity_over_relaxation_time_by_axis_1e18_per_ohm_m_s": {"best conducting": {"300 K": [0.02, 0.2, 2.0, 17], "600 K": [0.015, 0.15, 1.5, 13], "900 K": [0.011, 0.1, 1.0, 9.0]}, "second": {"300 K": [0.011, 0.11, 1.1, 11], "600 K": [0.0099, 0.099, 0.98, 9.2], "900 K": [0.0078, 0.078, 0.77, 7.0]}, "third": {"300 K": [0.0058, 0.058, 0.56, 3.9], "600 K": [0.0039, 0.039, 0.38, 3.2], "900 K": [0.0029, 0.029, 0.28, 2.5]}}, "fermi_level_above_the_conduction_band_bottom_eV": {"300 K": [-0.14, -0.08, -0.02, 0.08], "600 K": [-0.34, -0.22, -0.1, 0.04], "900 K": [-0.56, -0.38, -0.2, 0.0]}, "conductivity_mass_in_electron_masses": {"300 K": [2.3, 2.3, 2.3, 2.6], "600 K": [2.9, 2.9, 3.0, 3.4], "900 K": [4.0, 4.0, 4.1, 4.6]}, "seebeck_mass_in_electron_masses": {"300 K": [3.9, 3.9, 3.9, 3.7], "600 K": [3.4, 3.4, 3.4, 3.1], "900 K": [3.0, 3.0, 2.9, 2.7]}, "highest_power_factor_over_relaxation_time_1e10_W_per_m_K2_s": {"300 K": 13, "600 K": 20, "900 K": 20}, "doping_at_that_power_factor_per_cm3": {"300 K": 4e+20, "600 K": 7e+20, "900 K": 9e+20}, "seebeck_coefficient_at_that_power_factor_microvolt_per_K": {"300 K": -158, "600 K": -183, "900 K": -194}, "gap_of_these_bands_eV": 4.45}, "ground_state": {"method": "r²SCAN", "program": "dft", "energy_above_hull_meV_per_atom": 10, "magnetic_order": "none"}, "notes_on_the_results": {"notes": ["The bands have a gap of 4.45 eV, against a gap of 4.44 eV without spin–orbit coupling. r²SCAN puts empty f bands too low and filled ones too high, so these results would be unreliable if the narrow f bands of La lay near a band edge, which this calculation doesn't tell.", "Within 0.3 eV of their bottom, the conduction bands have minima at the zone-boundary point k = (0.5, 0.5, 0) (2 valleys), at Γ (one valley, 0.13 eV higher) and at the zone-boundary point k = (0.5, 0.5, −0.5) (2 valleys, 0.30 eV higher). Here k is in the reciprocal axes of the conventional cell. Valleys with a barrier of under 15 meV between them count as one."]}, "run_times": {"this_property": ["r²SCAN+SOC single point with band energies, 2 runs (18 atoms, 45 k-points): 28 s (bands at 57 k-points) and 83 s (bands at 177 k-points) on 16 vCPUs (Intel Xeon).", "BoltzTraP2, band interpolation and Boltzmann transport (18 atoms, 26 bands, 194 irreducible k-points): 8 s on 4 vCPUs (AMD EPYC).", "BoltzTraP2, band interpolation and search for valleys (18 atoms, 26 bands, 194 irreducible k-points): 2 s on 4 vCPUs (AMD EPYC).", "Together these used 30 vCPU-minutes."]}}